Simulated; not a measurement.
{"formula": "Tl2SeOF4", "space_group": "Cmcm", "property": "refractive index and optical absorption", "method": {"name": "r²SCAN+rVV10 by independent particles, moved to HSE06's gap, without excitons, local fields, phonons or spin–orbit coupling", "program": "dft", "known_error": "In our tests on 54 crystals with direct gaps over 1.2 eV, it missed the refractive index measured below the gap by 3% on average, while Abbe numbers were about a quarter too high, and absorption near the edge was often only half the measured."}, "notes": ["Local fields would lower the index and the absorption most for light polarised perpendicular to its layers. In our tests on four layered semiconductors, that index less the one within the layers was 0.2 to 0.6 too high, so a large birefringence may be half the real one, and a small one many times too small or of the wrong sign. If p, d or f levels of Tl form a band edge, spin–orbit coupling mixes them, which can shrink the spread between polarisations.", "The onsets share the error of HSE06's gap. In our tests on ten halides of Tl or Pb, HSE06 without spin–orbit coupling missed the measured gap by 0.3 eV on average, either way.", "In our tests on five halides of Tl or Pb, HSE06's gap with the coupling was 0.4 to 1.0 eV narrower than the measured one.", "Coordinates of k are in the reciprocal axes of the conventional cell.", "The remaining notes are on the crystal's structure and ground state.", "The gap of a halide in r²SCAN+rVV10 is typically 25 to 35% too narrow, by our tests.", "With spin–orbit coupling a gap in r²SCAN+rVV10 is usually too narrow, so it needn't be nearer the real one than the gap without."], "caution": "Some of these results are doubtful; see the notes after them.", "values": {"refractive_index_at_long_wavelengths": 1.92, "electronic_permittivity": 3.67, "refractive_index_at_589_nm": 1.96, "refractive_index_at_589_nm_by_polarisation": {"along a": 1.99, "along b": 1.89, "along c": 2.01}, "birefringence_at_long_wavelengths": 0.103, "birefringence_at_589_nm": 0.12, "abbe_number": 26, "onset_of_direct_absorption_at_1_per_μm_eV": 4.48, "onset_above_band_gap_eV": 0.02, "onset_of_direct_absorption_at_10_per_μm_eV": 5.09, "direct_absorption_at_589_nm_per_μm": 0, "efficiency_of_an_ideal_solar_cell_0.5_μm_thick_by_direct_absorption_percent": 0.0}, "structure": {"cell": {"a": 6.271, "b": 13.436, "c": 6.631}, "sites": [["Tl", "4c", 0, 0.0542, 0.25], ["Tl", "4c", 0, 0.7429, 0.25], ["Se", "4c", 0, 0.3833, 0.25], ["O", "4c", 0, 0.2629, 0.25], ["F", "16h", 0.2263, 0.3877, 0.0406]], "relaxed_in": "r²SCAN+rVV10", "starting_structure": "a guess, made by putting other elements into another crystal's structure, and relaxing or resizing it with learned potentials"}, "ground_state": {"method": "r²SCAN+rVV10", "program": "dft", "energy_above_hull_meV_per_atom": 0, "magnetic_order": "none"}, "notes_on_the_results": {"notes": ["Every transition is moved up by 0.70 eV, which makes the least direct gap 4.47 eV, as in HSE06. That is also its band gap.", "The transition across r²SCAN+rVV10's least direct gap, at the zone-boundary point k = (0, 1, 0), is allowed: its Kane energy 2|p|²/m is 3.26 eV, as a mean over polarisations (0.00 along a, 0.00 along b and 9.8 along c).", "Some polarisation reaches 1 per μm at 4.47 eV, and at 5.40 eV all of them do, a spread of 0.93 eV. By axis, it is first reached at 4.96 eV along a, 5.40 eV along b and 4.47 eV along c.", "Up to 11 eV, the mean ε₂, smoothed by 0.1 eV, has peaks of 6.0 at 6.1 eV and 5.5 at 8.6 eV.", "Spin–orbit coupling, which is left out, narrows the least direct gap by 0.18 eV, and may move the onsets by as much."]}, "run_times": {"this_property": ["HSE06 single point with band energies (16 atoms, 3×3×3 k-mesh, bands at 3 k-points): 25 s on 16 vCPUs (Intel Xeon).", "r²SCAN+rVV10 single point with independent-particle optics (16 atoms, 72 k-points, 36-point k-mesh for the optics, 133 bands, k·p interpolation between the k-points): 74 s on 4 vCPUs (Intel Xeon).", "r²SCAN+rVV10 single point with independent-particle optics (16 atoms, 72 k-points, 1 k-point for the optics, 31 empty bands): 33 s on 4 vCPUs (Intel Xeon).", "Together these used 14 vCPU-minutes."]}}